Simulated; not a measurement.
{"formula": "Li4Nd3Ge4", "space_group": "Immm", "property": "surface energy and work function", "of": {"face": "(0 1 1)", "termination": "LiNd, with Ge at 0.30 Å beneath it as cut"}, "method": {"name": "r²SCAN on a slab", "program": "our DFT code", "known_error": "In our r²SCAN tests, work functions were 0.2 eV too low on average and up to 0.7 (37 faces of 16 crystals), and five elements' mean surface energies within 21% of measurement; compounds' are untested."}, "notes": ["The surface stress is rough: in our test on one face of a metal, it went from 0.8 to 1.9 N/m with the mesh and the thickness.", "The slab is bare and stoichiometric. A learned potential (PET-OMat) chose its cut and starting positions, from which r²SCAN relaxed it. A reconstruction may have been missed, and no other thickness was tried.", "The remaining notes are on the crystal's structure and ground state.", "Nd is calculated as trivalent, with its 4f electrons held in the core, so their moment and levels are left out. Its PAW file is pslibrary's, regenerated with an added f projector that was set by agreement with VASP."], "values": {"surface_energy_J_per_m2": 1.07, "work_function_eV": 3.2, "tensile_surface_stress_averaged_over_directions_N_per_m": 0.6, "outer_atoms_move_out_from_slab_middle_A": {"Li": 0.11, "Nd": -0.14}}, "structure": {"cell": {"a": 4.426, "b": 6.837, "c": 14.737}, "sites": [["Li", "8l", 0, 0.3097, 0.3285], ["Nd", "2a", 0, 0, 0], ["Nd", "4j", 0.5, 0, 0.3684], ["Ge", "4h", 0, 0.1839, 0.5], ["Ge", "4i", 0, 0, 0.2132]], "relaxed_in": "r²SCAN", "starting_structure": "a measured one from the Crystallography Open Database", "slab": {"atoms": 22, "thickness_A": 12.4, "surface_cell": {"a": 4.43, "b": 8.42, "gamma": 74.8}}}, "ground_state": {"method": "r²SCAN", "program": "our DFT code", "energy_above_hull_meV_per_atom": 0, "magnetic_order_without_4f_moments": "none"}, "notes_on_the_results": {"notes": ["The cut breaks 16.7 Nd–Ge (3.20 to 3.62 Å), 11.1 Li–Nd (3.12 Å), 5.6 Li–Ge (2.72 Å), 2.8 Ge–Ge (2.52 Å) and 2.8 Nd–Nd (3.88 Å) bonds per nm², for the two new faces together."]}, "run_times": {"this_property": ["The learned potential PET-OMat, first guess at the structure, which DFT may not use (11 atoms): 10 s on 4 vCPUs (AMD EPYC).", "The learned potential PET-OMat, screening and relaxations of candidate slabs, 3 runs (at most 112 atoms): from 74 s (1 face) to 5.4 min (13 faces) on 16 vCPUs (AMD EPYC), summing to 8.3 min.", "Our DFT code, r²SCAN relaxation in a fixed cell, 4 runs (cell with vacuum): from 37 s (22 atoms, 45 k-points, 4 steps) to 71 s (44 atoms, 30 k-points, 5 steps) on 16 vCPUs (AMD EPYC), summing to 3.3 min.", "Our DFT code, r²SCAN single point, 8 runs: from 30 s (11 atoms, 960 k-points) to 67 s (44 atoms, 56 k-points, cell with vacuum) on 16 vCPUs, summing to 5.8 min.", "Together these used 4.7 vCPU-hours.", "These runs were for 4 cuts of its faces together."]}}